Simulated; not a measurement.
{"fragment": "TiCp2", "formula": "TiC10H10", "abbreviations": {"Cp": "cyclopentadienyl, C5H5"}, "face": "TiN(100)", "about": "Part of a network of reactions for the thermal atomic layer deposition of TiN on itself. The slab was cut from the crystal at rev-vdW-DF2's lattice (a = 4.230 Å), and is 6.4 Å thick, with its lowest 50% of atoms held and N and Ti outermost. In rev-vdW-DF2 it had the lowest surface energy of 6 endings with the film's own formula, of 6 low-index faces that aren't polar, each in its smallest cell. In rev-vdW-DF2's tests of this slab with Cl, CO and an adatom, a finer k-mesh than the energies' moved an energy of adsorption by up to 0.03 eV (1.4%), a wider cell (where the site was the same) by 0.010 eV (0.5%), and more held layers by 0.12 eV (6.2%), where the percentages are of those energies' mean size. Its low work function can bring the program's warning of density in the vacuum, but 7.5 Å more vacuum moved the energies of NH₃, NH₂ and Br by under 0.001 eV (0.1% of their binding). Vibrations are taken on a rigid slab, so by the reduced mass the stretch of a bond to one of its N, other than H's, can be a quarter or more too low.", "method": "Plane-wave PAW DFT. rev-vdW-DF2 made the structures and vibrations, from starts that learned potentials proposed, and r²SCAN+rVV10, optB88-vdW and RPBE are single points on those structures. optB88-vdW is close kin to rev-vdW-DF2, so their agreement shows little, and RPBE has no dispersion, so it binds large fragments too weakly. A star marks what is adsorbed. Each fragment is alone in its cell on a clean face, where a film that grows is crowded and rough. Energies are electronic, with no zero-point energy unless they say so. The slab is Ti60N60, with its lowest 60 atoms held, in a cell of 1.34 nm² by 25 Å, with a dipole correction. Its k-mesh is 2×2 shifted for structures and 2×2 shifted for energies, which are extrapolated from a Gaussian smearing of 0.2 eV. Each energy had a search for lower electronic states. rev-vdW-DF2's also tested for a magnet, and the other methods have spin only where it found one. Free molecules and solids were relaxed in rev-vdW-DF2 too, in cells and meshes of their own, and each method has one cutoff for them and the slab. Atoms count as bonded within 1.22 times the sum of their covalent radii plus 0.1 Å, and hollows of different stacking aren't told apart. Wavenumbers are with the slab held still, so by the reduced mass the stretch of a bond to one of its atoms is too low, by up to about half where that atom is much the lighter.", "search": "The learned potential PET-MAD relaxed 112 starts, which were made by docking it at random sites. It then tried 96 changes to the lowest. Another learned potential relaxed 144 more starts. DFT relaxed 3 of the proposed structures.", "known_errors": ["Against 9 binding energies of H, O and small molecules on Ru, Rh and Ir, derived from measurements, the mean absolute error was 0.33 eV (29% of the mean size) in rev-vdW-DF2, 0.49 (43%) in r²SCAN+rVV10, 0.33 (29%) in optB88-vdW and 0.29 (25%) in RPBE. In rev-vdW-DF2, all of them were too strong. RPBE's error is mostly that of NH₃ and two alkanes, which it binds too weakly or not at all. In rev-vdW-DF2, 7 differences between them of over 0.2 eV (0.61 on average) were 25% off, and 100% had the right sign. So rev-vdW-DF2 missed our pass mark (0.2 eV and 25%, with differences under 50% off and 85% right in sign). Trends between faces are barely tested. No measured case had a halogen, a precursor or a large ligand, or was on Mo or a compound.", "In all 26 whole reactions that were checked against tabulated enthalpies (of metal halides, carbonyls and RuO₄), all four methods put the way from the gaseous precursor to the film too far uphill, by a mean 1.6 to 1.9 eV a molecule (47% to 57% of the mean size). Their spread doesn't show this error, and how it's shared among the steps is unknown.", "A random 75 early fragments were searched again, about three times as hard and from another seed. In rev-vdW-DF2 that found a state over 0.1 eV lower (3% of a mean formation energy) in 6 of them, by at most 0.8 eV. The larger ones among them had had about 50 to 65 starts on PET-MAD, where later ones have 112."], "first_starts_that_became_something_else_on_PET-MAD": {"TiH(cyclo[CCCHCHCH])(Cp)* + H*": 2}, "formation_energy_eV": {"reaction": "Ti(solid) + 10 CH4(g) → TiCp2* + 15 H2(g)", "rev-vdW-DF2": 9.66, "r²SCAN+rVV10": 10.75, "optB88-vdW": 9.44, "RPBE": 12.76, "range": "3.32 eV, 31% of their mean size (1.31 eV without RPBE)", "signs": "agree"}, "in_rev-vdW-DF2": {"bonded": "Ti to 1 N and 4 Ti; C to 1 Ti (×2); H to 1 Ti (×2)", "bonds_to_the_slab_Å": {"Ti1–N(s)": [2.1], "Ti1–Ti(s)": [3.19, 3.19, 3.22, 3.22], "C2–Ti(s)": [2.42], "H3–Ti(s)": [2.05], "C12–Ti(s)": [2.42], "H13–Ti(s)": [2.05]}, "own_bonds_Å": {"Ti1–C2": 2.31, "Ti1–C4": 2.41, "C2–C4": 1.44, "Ti1–C6": 2.57, "C4–C6": 1.41, "Ti1–C8": 2.57, "C6–C8": 1.42, "Ti1–C10": 2.41, "C2–C10": 1.44, "C8–C10": 1.41, "Ti1–C12": 2.31, "Ti1–C14": 2.41, "C12–C14": 1.44, "Ti1–C16": 2.58, "C14–C16": 1.41, "Ti1–C18": 2.58, "C16–C18": 1.42, "Ti1–C20": 2.41, "C12–C20": 1.44, "C18–C20": 1.41}, "bader_charge_e": 0.03, "bader_charges_e": {"Ti1": 1.34, "C2": -0.34, "C4": -0.16, "C6": -0.1, "C8": -0.1, "C10": -0.16, "C12": -0.34, "C14": -0.16, "C16": -0.09, "C18": -0.09, "C20": -0.16}, "work_function_eV": {"clean": 3.18, "with_it": 3.08}, "d_band_centre_of_the_bonded_atoms_when_clean_eV": 0.79, "moment_of_the_cell_μB": 0.19, "largest_move_of_a_slab_atom_Å": 0.2, "wavenumbers_cm-1": "50 56 74 98 123 143 167 167 187 197 239 262 288 300 344 571 588 593 600 731 732 739 748 814 819 820 823 823 869 888 906 923 924 976 978 1021 1023 1036 1041 1045 1062 1123 1128 1216 1220 1317 1322 1370 1380 1402 1408 1436 1436 2903 2906 3129 3139 3140 3143 3149 3153 3155 3165", "poses_and_their_eV_above_it_on_the_structures_mesh": [["Ti to 1 N and 4 Ti; C to 1 Ti (×2); H to 1 Ti (×2)", 0.0], ["Ti to 1 N and 4 Ti; C to 1 Ti (×2)", 0.15]], "structure_Å": "Ti1 0.00 0.00 2.30; C2 -1.98 1.18 2.32; H3 -2.74 1.63 1.66; C4 -1.08 2.01 3.08; H5 -0.72 2.99 2.79; C6 -0.86 1.36 4.31; H7 -0.23 1.72 5.11; C8 -1.59 0.14 4.32; H9 -1.61 -0.58 5.13; C10 -2.27 0.00 3.09; H11 -2.97 -0.78 2.82; C12 1.99 -1.19 2.33; H13 2.74 -1.63 1.66; C14 1.08 -2.01 3.09; H15 0.72 -2.99 2.80; C16 0.86 -1.35 4.31; H17 0.24 -1.72 5.12; C18 1.59 -0.13 4.32; H19 1.61 0.58 5.13; C20 2.27 0.00 3.09; H21 2.97 0.78 2.82; Ti(s) 1.12 1.87 -0.07; Ti(s) 1.82 -1.09 -0.09; Ti(s) -1.82 1.09 -0.09; Ti(s) -1.12 -1.87 -0.07; N(s) 0.00 0.00 0.20"}, "run_times": ["a search for a fragment's poses with the learned potential PET-MAD (141 atoms): 1,121 s on 16 vCPUs (Intel Xeon).", "relaxations with a learned potential, and not DFT (141 atoms): 34 s on one shared H100.", "rev-vdW-DF2 relaxation of a slab, 4 runs (120 to 141 atoms): 53 to 706 s each on 16 vCPUs (AMD EPYC, Intel Xeon).", "rev-vdW-DF2 single point on a slab, with a search for lower electronic states, 3 runs (120 to 141 atoms): 85 to 949 s each on 16 vCPUs (AMD EPYC, Intel Xeon).", "r²SCAN+rVV10 single point on a slab, with a search for lower electronic states, 2 runs (120 to 141 atoms): 297 to 964 s each on 16 vCPUs (AMD EPYC, Intel Xeon).", "optB88-vdW single point on a slab, with a search for lower electronic states, 2 runs (120 to 141 atoms): 63 to 1,618 s each on 16 vCPUs (AMD EPYC).", "RPBE single point on a slab, with a search for lower electronic states, 2 runs (120 to 141 atoms): 45 to 762 s each on 16 vCPUs (AMD EPYC, Intel Xeon).", "rev-vdW-DF2 force constants of an adsorbate by finite differences in the DFT code, 4 runs (141 atoms): 1,617 to 4,617 s each on 16 vCPUs (AMD EPYC, Intel Xeon)."]}